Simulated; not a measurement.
{"formula": "NaAcTe2O8", "space_group": "I-4", "property": "refractive index and optical absorption", "method": {"name": "r²SCAN by independent particles, moved to HSE06's gap, without excitons, local fields, phonons or spin–orbit coupling", "program": "dft", "known_error": "In our tests on 54 crystals with direct gaps over 1.2 eV, it missed the refractive index measured below the gap by 3% on average, while Abbe numbers were about a quarter too high, and absorption near the edge was often only half the measured."}, "notes": ["The remaining notes are on the crystal's structure and ground state.", "The gap in r²SCAN is typically 20 to 30% too narrow, by our tests."], "values": {"refractive_index_at_long_wavelengths": 1.85, "electronic_permittivity": 3.41, "refractive_index_at_589_nm": 1.88, "refractive_index_at_589_nm_by_polarisation": {"across c": 1.89, "along c": 1.87}, "birefringence_at_long_wavelengths": 0.026, "birefringence_at_589_nm": 0.026, "abbe_number": 32, "onset_of_direct_absorption_at_1_per_μm_eV": 4.32, "onset_above_band_gap_eV": 0.03, "onset_of_direct_absorption_at_10_per_μm_eV": 4.83, "direct_absorption_at_589_nm_per_μm": 0, "efficiency_of_an_ideal_solar_cell_0.5_μm_thick_by_direct_absorption_percent": 0.0}, "structure": {"cell": {"a": 5.488, "c": 11.826}, "sites": [["Na", "2a", 0, 0, 0], ["Ac", "2c", 0, 0.5, 0.25], ["Te", "2b", 0, 0, 0.5], ["Te", "2d", 0, 0.5, 0.75], ["O", "8g", 0.1525, 0.2329, 0.4156], ["O", "8g", 0.1499, 0.7382, 0.8323]], "relaxed_in": "r²SCAN", "starting_structure": "a calculated one from the Alexandria database"}, "ground_state": {"method": "r²SCAN", "program": "dft", "energy_above_hull_meV_per_atom": 66, "magnetic_order": "none"}, "notes_on_the_results": {"notes": ["Every transition is moved up by 1.18 eV, which makes the least direct gap 4.29 eV, as in HSE06. That is also its band gap.", "The transition across r²SCAN's least direct gap, at Γ, is allowed: its Kane energy 2|p|²/m is 1.50 eV, as a mean over polarisations (2.2 across c and 0.00 along c). That is summed over the 2 transitions within about 0.03 eV of the lowest. Another strong transition lies only 0.10 eV higher, and isn't counted.", "The polarisations' onsets lie close together: their spread, from where one reaches 1 per μm to where all do, is 0.07 eV.", "Up to 11 eV, the mean ε₂, smoothed by 0.1 eV, has peaks of 3.0 at 5.7 eV, 1.4 at 7.1 eV and 6.5 at 10.1 eV.", "The onsets share the error of HSE06's gap. In our tests on crystals other than halides to which it gave 4 to 6 eV, HSE06 missed 14 measured band gaps by 0.4 eV on average, nearly always too narrow, and 28 edges of absorption by as much, either way."]}, "run_times": {"this_property": ["HSE06 single point with band energies (12 atoms, 32 k-points, bands at 2 k-points): 41 s on 16 vCPUs (Intel Xeon).", "r²SCAN single point with independent-particle optics, 2 runs (12 atoms, 5×5×5 k-mesh): 36 s (1 k-point for the optics, 32 empty bands) and 4.2 min (50 empty bands, k·p interpolation between the k-points) on 4 vCPUs (Intel Xeon).", "Together these used 30 vCPU-minutes."]}}